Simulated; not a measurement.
{"formula": "ZrFe3Si2", "space_group": "C2/m", "property": "orbital make-up of the electronic states", "method": {"name": "r²SCAN, with Löwdin's projections of the states", "program": "our DFT code", "known_error": "In our tests on 61 crystals, our DFT code and VASP agreed within 0.05 eV on a centre and 1 point on a share nine times in ten, but another choice of orbitals often changes a share by 10 to 60% of itself, and typically moves a centre by 0.1 eV, or by 0.3 for an early metal's d and 0.7 for a metal's p."}, "notes": ["Our DFT code projects the states on free atoms' orbitals, made orthogonal by Löwdin's method, and our own script averages over energy, so counts and shares are approximate.", "A shell's centre is the mean energy of the middle 80% of its filled states, over all its element's atoms, and its marks are the means around their 10% and 90% points. Its count includes its share of the bonds, so a formally empty shell has one too.", "Energies are from the Fermi level, and states are counted down to −12 eV, or −17 for Zr 4d and Si 3p. A shell may have gaps between its marks, so its centre is a mean and needn't be a level. Weight in a distant band can pull a mark far out, and the centre too.", "Densities of states are of both spins, and are converged to about 5%, except beside narrow peaks and in dips. Those at the Fermi level are averaged over about 0.1 eV, so beside a steep edge they take in its tail.", "The rest of the states lies in shells that aren't named, such as most elements' outer s, or in no orbital, as between the atoms. Most metals' empty p shells aren't projected on, so their neighbours' counts and shares take in part of that weight.", "The remaining notes are on the crystal's structure and ground state.", "r²SCAN puts the magnetic metals Cr, Fe and Co too low in energy beside many of their compounds, so one that has been made can seem unstable, most of all where that element is among its competing phases.", "r²SCAN can give a metal moments that are too large, or that the real one lacks, and can choose the wrong order."], "structure": {"cell": {"a": 15.465, "b": 3.825, "c": 8.81, "beta": 108.68}, "sites": [["Zr", "2a", 0, 0, 0], ["Zr", "4i", 0.1548, 0, 0.7269], ["Fe", "2d", 0, 0.5, 0.5], ["Fe", "4i", 0.0433, 0, 0.3646], ["Fe", "4i", 0.2049, 0, 0.3983], ["Fe", "4i", 0.3216, 0, 0.0224], ["Fe", "4i", 0.3726, 0, 0.788], ["Si", "4i", 0.2014, 0, 0.1258], ["Si", "4i", 0.3578, 0, 0.5137], ["Si", "4i", 0.4639, 0, 0.2097]], "relaxed_in": "r²SCAN", "starting_structure": "a calculated one from the Alexandria database"}, "values": {"filled_shells": {"Zr 4d": {"electrons_per_atom": 3.2, "centre_eV": -2.56, "lower_mark_eV": -6.5, "upper_mark_eV": -0.5}, "Fe 3d": {"electrons_per_atom": 6.8, "centre_eV": -2.68, "lower_mark_eV": -4.7, "upper_mark_eV": -0.9}, "Si 3p": {"electrons_per_atom": 3.1, "centre_eV": -3.89, "lower_mark_eV": -6.3, "upper_mark_eV": -1.3}}, "states_at_the_fermi_level_per_eV_per_atom": 0.4, "mean_states_per_eV_per_atom_in_ranges_from_the_fermi_level": {"−1.5 to 0 eV": 0.72, "−0.3 to 0 eV": 0.46, "0 to 0.3 eV": 0.47, "0 to 1.5 eV": 0.66}, "shares_at_the_fermi_level_percent": {"Fe 3d": 56, "Zr 4d": 22, "Si 3p": 13, "the rest": 9}, "states_at_the_fermi_level_per_eV_per_atom_of_its_element": {"Zr 4d": 0.52, "Fe 3d": 0.44, "Si 3p": 0.16}}, "ground_state": {"method": "r²SCAN", "program": "our DFT code", "energy_above_hull_meV_per_atom": 28, "magnetic_order": "antiferromagnetic"}, "notes_on_the_results": {"notes": ["Within 1.5 eV of the Fermi level the density of states, per eV and atom and averaged over about 0.1 eV, is highest (1.06) at the lower end of that range. Within 1.5 eV of the Fermi level it is lowest (0.38) at −0.05 eV."]}, "run_times": {"this_property": ["Our DFT code, r²SCAN single point with density of states (36 atoms, 10×10×10 k-mesh, 18×18×18 k-mesh for the density of states, spin-polarised): 45 min on 32 vCPUs (AMD EPYC)."]}}